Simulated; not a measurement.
{"subject": "Diffusion of one Pt adatom on monolayer 1T-PtSe₂", "series": ["Adatoms on monolayer 1T-PtSe₂, in which the adatom changes", "Pt adatoms on free-standing monolayers, in which the monolayer changes"], "substrate": "The cell has Pt₁₆Se₃₂ and one adatom, in 14.74 × 14.74 Å at 60°, and is 18.2 Å high. The sheet is free-standing, with no atom held, and its unstrained r²SCAN+rVV10 lattice constant is 3.684 Å. The clean slab was relaxed in each semilocal method, also from one random shake, which found nothing lower by over 0.02 eV.", "method": {"r²SCAN+rVV10": "Plane-wave PAW in the DFT code, with a cutoff of 570 eV (the middle of a smooth one), 2 × 2 k-points centred on Γ, Gaussian smearing of 0.01 eV extrapolated to zero, and a dipole correction. Spin is collinear, with a free moment. Each site and saddle is converged to 0.03 eV/Å on DFT's own forces, and each saddle's DFT curvature along its path is negative or nearly zero, unless a doubt says otherwise. Forces had an SCF tolerance of 1e-6 eV an atom, which is looser than the default. Each energy had the default, and the program's search for lower electronic states.", "rev-vdW-DF2": "Converged in the same way at its own lattice constant (+0.9%), with a cutoff of 420 eV. Its points began at r²SCAN+rVV10's, and it had no search of its own for other sites or paths.", "PBEsol": "Converged in the same way at its own lattice constant (+0.4%), with a cutoff of 420 eV. Its points began at r²SCAN+rVV10's, and it had no search of its own for other sites or paths.", "HSE06+D3(BJ)": "Single points on r²SCAN+rVV10's structures, at 420 eV, with the search for lower electronic states. D3 has its published weights, under which its coefficients can jump along a path, so the barriers are HSE06's without it. Only each route's highest saddle was repeated.", "search": "The learned potential PET-MAD-S v1.6.0, corrected to this case's 18 r²SCAN+rVV10 points, proposed the structures. From 8 unlike places it found 4 sites and traced 3 paths between sites. Exchange with the surface's atoms isn't covered. Every energy here is DFT's, but which sites a saddle joins, and the stability of each point in other directions, rest on that corrected potential.", "left_out": "The energies have no zero-point or thermal part, and no spin–orbit coupling. The cell is neutral, and the surface has no defects but those named."}, "known_errors": ["Against 87 measured barriers on flat faces, mostly of metals, r²SCAN+rVV10's median error is 26% (0.08 eV), more often too high than too low, which misses our mark of 20%. Between cases that share an adatom or a substrate and differ by over 0.1 eV, it has the right order in 169 of 186 pairs, with a mean error of 47% of the mean difference. The measurements have errors too, and those of different laboratories sometimes differ severalfold. Only 9 of them aren't on metals (Ge(001), Si(001), TiO2(110), graphene), and there the median error is 31% (0.09 eV), or 26% in PBEsol.", "Against 26 measured adsorption energies of metal atoms, nearly all on metals, r²SCAN+rVV10's median error is 26% (0.53 eV; always guessing the measured median gives 15%), and it binds too strongly in 21. That misses our mark of 10%.", "A harder search from other starts, begun on another potential, was made for 10 random cases of this sort. It changed 1 of 8 barriers by over 0.03 eV (+0.03 eV), and 1 more had a value in only one of the searches. Rearranged structures are only met by chance, and it met one over 0.1 eV below the usual search's lowest in none of those cases. In one its lowest site was 0.4 eV (15%) higher.", "In 5 random cases on sheets, a wider cell changed barriers by a mean of 0.01 eV (2% of their mean size) and at most 0.02 eV, and adsorption energies by a mean of 0.03 eV (1% of their mean size) and at most 0.08 eV. In 1 case the larger cell gave no barrier."], "meanings": "An adsorption energy is from the clean slab and the free atom, and is negative where the atom binds. A barrier for hopping is the highest saddle on the lowest route that was found from the adatom's lowest site to a copy of it, less that site's energy. A structure counts as rearranged, and not as a site, if an atom of the slab has left its place, or if the adatom lies over 2 Å below where it would touch the slab from above (by covalent radii).", "energies_eV": {"barrier for hopping, in the easiest direction": {"r²SCAN+rVV10": 0.091, "rev-vdW-DF2": 0.086, "PBEsol": 0.159, "HSE06": 0.094}, "adsorption energy": {"r²SCAN+rVV10": -3.126, "rev-vdW-DF2": -3.216, "PBEsol": -3.668, "HSE06+D3(BJ)": -2.91}}, "agreement_between_methods": ["The barrier for hopping spans 0.073 eV among these 4 methods, or 68% of their mean size.", "The adsorption energy spans 0.758 eV among these 4 methods, or 23% of their mean size.", "They agree on the sign of each energy that more than one of them gives."], "rates_per_second": {"about": "At 25, 100, 250 and 400 °C, for crossing one copy of that saddle from the site that its barrier counts from, by transition-state theory with no tunnelling or recrossing. Every method takes r²SCAN+rVV10's prefactors, which treat the adatom alone, on a held slab, as a quantum harmonic oscillator. The prefactors haven't been checked against measurements, and an error of 0.1 eV in a barrier changes a rate 49-fold at 25 °C and 5.6-fold at 400 °C.", "hopping, in the easiest direction": {"prefactor": "1.3e12, 1.3e12, 1.3e12, 1.3e12 (from vibrations of 1.8, 1.8 and 3.4 THz at the site, and 2.4 and 3.4 THz across the saddle)", "note": "The barrier is under 3 kT from 100 °C in r²SCAN+rVV10, rev-vdW-DF2 and HSE06, and from 400 °C in PBEsol. The motion is then no longer by separate hops, and the rate is only a scale.", "r²SCAN+rVV10": "3.8e10, 7.6e10, 1.7e11, 2.7e11", "rev-vdW-DF2": "4.6e10, 8.9e10, 1.9e11, 2.9e11", "PBEsol": "2.7e9, 9.2e9, 3.8e10, 8.4e10", "HSE06": "3.3e10, 7.0e10, 1.6e11, 2.6e11", "fastest_over_slowest": "17, 9.7, 5, 3.5"}}, "routes_in_r²SCAN+rVV10": {"barrier for hopping, in the easiest direction": "Routes of this height span the whole plane. On the corrected potential one of them has 4 moves, of 1.1, 1.1, 1.1 and 1.1 Å, and advances by (-1.8, -3.2) Å."}, "sites_and_saddles_in_r²SCAN+rVV10": {"lowest site": {"place": "the site above Pt", "nearest_neighbours_A": "3 Se at 2.46, 1 Pt at 2.82", "height_over_the_clean_slab's_outermost_atom_A": 1.3, "most_displaced_atom_of_the_slab": "Pt, by 0.20 Å", "adatom's_Bader_charge_e": -0.05, "adatom's_Hirshfeld_moment_muB": 0.0, "highest_filled_and_lowest_empty_level_at_the_sampled_k_points_from_the_vacuum_eV": {"r²SCAN+rVV10": [-5.36, -4.84], "HSE06+D3(BJ)": [-5.52, -4.62]}, "atoms_around_the_adatom_A": "Pt 0.00 0.00 0.00; Se 1.80 1.04 -1.31; Se 0.00 -2.08 -1.31; Se -1.80 1.04 -1.31; Pt 0.00 0.00 -2.82; Se 3.70 -2.13 -1.30; Se 0.00 4.27 -1.30; Se -3.70 -2.13 -1.30"}, "saddle of the hop": {"energy_over_the_lowest_site_eV": 0.091, "place": "0.4 Å from the site above a chalcogen of the lower plane", "nearest_neighbours_A": "2 Se at 2.40, 1 Se at 2.87", "height_over_the_clean_slab's_outermost_atom_A": 1.52, "most_displaced_atom_of_the_slab": "Se, by 0.11 Å", "adatom's_Bader_charge_e": -0.08, "adatom's_Hirshfeld_moment_muB": 0.0, "highest_filled_and_lowest_empty_level_at_the_sampled_k_points_from_the_vacuum_eV": {"r²SCAN+rVV10": [-5.24, -4.93], "HSE06+D3(BJ)": [-5.35, -4.79]}, "adatom's_rough_share_of_the_motion_along_the_path": 0.9, "atoms_around_the_adatom_A": "Pt 0.00 0.00 0.00; Se -1.76 -0.63 -1.50; Se 1.76 -0.63 -1.50; Se 0.00 2.45 -1.50; Pt 0.00 -1.75 -2.88; Pt -1.84 1.45 -2.87; Pt 1.84 1.45 -2.87; Se 0.00 -3.87 -1.53"}}, "clean_surface": {"band_edges_on_a_Γ_centred_3x3_mesh_from_the_vacuum_eV": {"r²SCAN+rVV10": [-5.95, -4.36], "HSE06+D3(BJ)": [-6.08, -4.12]}, "the_same_at_the_k_points_of_the_adatom's_runs,_which_can_miss_the_edges": {"r²SCAN+rVV10": [-5.95, -4.35], "HSE06+D3(BJ)": [-6.08, -4.12]}}, "free_atom": {"moment_muB": {"r²SCAN+rVV10": 2.0, "rev-vdW-DF2": 2.0, "PBEsol": 2.0, "HSE06+D3(BJ)": 2.0}, "has_fractional_occupations_in": ["rev-vdW-DF2", "PBEsol"]}, "run_times": ["r²SCAN+rVV10 scan of a sheet's lattice constant in the DFT code (3 atoms): 21 s on 8 vCPUs (AMD EPYC).", "r²SCAN+rVV10 relaxation of a clean slab (48 atoms): 189 s on 16 vCPUs (AMD EPYC).", "search for sites and paths on the learned potential PET-MAD-S v1.6.0 (49 atoms): 46 s on 8 vCPUs (Intel Xeon).", "r²SCAN+rVV10 single points that steer the search in the DFT code, 5 runs (49 atoms): 22 to 24 s each on one H100.", "search for sites and paths on the learned potential PET-MAD-S v1.6.0, corrected to the DFT points so far, 3 runs (49 atoms): 82 to 169 s each on 8 vCPUs (AMD EPYC, Intel Xeon).", "r²SCAN+rVV10 points that settle a minimum, and its search for lower states, in the DFT code (49 atoms): 44 s on one H100.", "r²SCAN+rVV10 points that settle a saddle, and its search for lower states, in the DFT code, 2 runs (49 atoms): 57 to 59 s each on one H100.", "r²SCAN+rVV10 single point of a clean slab, with the search for lower states, in the DFT code (48 atoms): 529 s on 16 vCPUs (Intel Xeon).", "r²SCAN+rVV10 states of a free atom in the DFT code (1 atoms): 323 s on 8 vCPUs (AMD EPYC).", "r²SCAN+rVV10 single point of a clean slab, for its band edges, in the DFT code (48 atoms): 19 s on 32 vCPUs (Intel Xeon).", "r²SCAN+rVV10 single points for the adatom's vibrations in the DFT code, 2 runs (49 atoms): 18 to 22 s each on one H100.", "rev-vdW-DF2 scan of a sheet's lattice constant in the DFT code (3 atoms): 20 s on 8 vCPUs (AMD EPYC).", "rev-vdW-DF2 relaxation of a clean slab, 2 runs (48 atoms): 35 to 145 s each on 16 vCPUs (Intel Xeon, Intel Xeon Platinum 8488C).", "rev-vdW-DF2 single point of a clean slab, with the search for lower states, in the DFT code (48 atoms): 95 s on 16 vCPUs (Intel Xeon).", "rev-vdW-DF2 states of a free atom in the DFT code (1 atoms): 41 s on 8 vCPUs (AMD EPYC).", "rev-vdW-DF2 points that settle a minimum, and its search for lower states, in the DFT code (49 atoms): 34 s on one H100.", "rev-vdW-DF2 points that settle a saddle, and its search for lower states, in the DFT code, 2 runs (49 atoms): 27 to 109 s each on one H100.", "PBEsol scan of a sheet's lattice constant in the DFT code (3 atoms): 13 s on 8 vCPUs (AMD EPYC).", "PBEsol relaxation of a clean slab, 2 runs (48 atoms): 21 to 378 s each on 16 vCPUs (AMD EPYC, Intel Xeon).", "PBEsol single point of a clean slab, with the search for lower states, in the DFT code (48 atoms): 104 s on 16 vCPUs (Intel Xeon).", "PBEsol states of a free atom in the DFT code (1 atoms): 16 s on 8 vCPUs (AMD EPYC).", "PBEsol points that settle a minimum, and its search for lower states, in the DFT code (49 atoms): 40 s on one H100.", "PBEsol points that settle a saddle, and its search for lower states, in the DFT code, 2 runs (49 atoms): 25 to 35 s each on one H100.", "HSE06+D3(BJ) single point of a clean slab, with the search for lower states, in the DFT code (48 atoms): 36 s on one H100.", "HSE06+D3(BJ) states of a free atom in the DFT code (1 atoms): 63 s on 8 vCPUs (AMD EPYC).", "HSE06+D3(BJ) single point of a clean slab, for its band edges, in the DFT code (48 atoms): 9 s on one H100.", "HSE06+D3(BJ) single points, with the search for lower states, in the DFT code (49 atoms): 63 s on one H100."]}